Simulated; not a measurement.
{"formula": "ScZrPdPt", "space_group": "F-43m", "property": "orbital make-up of the electronic states", "method": {"name": "r²SCAN, with Löwdin's projections of the states", "program": "our DFT code", "known_error": "In our tests on 61 crystals, our DFT code and VASP agreed within 0.05 eV on a centre and 1 point on a share nine times in ten, but another choice of orbitals often changes a share by 10 to 60% of itself, and typically moves a centre by 0.1 eV, or by 0.3 for an early metal's d and 0.7 for a metal's p."}, "notes": ["Our DFT code projects the states on free atoms' orbitals, made orthogonal by Löwdin's method, and our own script averages over energy, so counts and shares are approximate.", "A shell's centre is the mean energy of the middle 80% of its filled states, over all its element's atoms, and its marks are the means around their 10% and 90% points. Its count includes its share of the bonds, so a formally empty shell has one too.", "Energies are from the Fermi level, and states are counted down to −12 eV, or −17 for Sc 3d and Zr 4d. A shell may have gaps between its marks, so its centre is a mean and needn't be a level. Weight in a distant band can pull a mark far out, and the centre too.", "Densities of states are of both spins, and are converged to about 5%, except beside narrow peaks and in dips. Those at the Fermi level are averaged over about 0.1 eV, so beside a steep edge they take in its tail.", "The rest of the states lies in shells that aren't named, such as most elements' outer s, or in no orbital, as between the atoms. Most metals' empty p shells aren't projected on, so their neighbours' counts and shares take in part of that weight.", "The d shell of Sc is wide enough to take in part of the neighbours' states, so its weight in the filled states and at the Fermi level can be too high.", "These states are calculated without spin–orbit coupling, which would split Pt 5d."], "values": {"filled_shells": {"Sc 3d": {"electrons_per_atom": 1.7, "centre_eV": -2.82, "lower_mark_eV": -5.1, "upper_mark_eV": -0.3}, "Zr 4d": {"electrons_per_atom": 3.0, "centre_eV": -2.84, "lower_mark_eV": -5.2, "upper_mark_eV": -0.3}, "Pd 4d": {"electrons_per_atom": 9.3, "centre_eV": -3.74, "lower_mark_eV": -4.9, "upper_mark_eV": -2.3}, "Pt 5d": {"electrons_per_atom": 8.9, "centre_eV": -4.1, "lower_mark_eV": -5.0, "upper_mark_eV": -2.5}}, "states_at_the_fermi_level_per_eV_per_atom": 0.81, "mean_states_per_eV_per_atom_in_ranges_from_the_fermi_level": {"−1.5 to 0 eV": 0.51, "−0.3 to 0 eV": 0.67, "0 to 0.3 eV": 0.94, "0 to 1.5 eV": 1.19}, "shares_at_the_fermi_level_percent": {"Zr 4d": 38, "Sc 3d": 24, "Pt 5d": 9, "Pd 4d": 9, "the rest": 20}, "states_at_the_fermi_level_per_eV_per_atom_of_its_element": {"Sc 3d": 0.78, "Zr 4d": 1.23, "Pd 4d": 0.28, "Pt 5d": 0.29}}, "structure": {"cell": {"a": 6.63}, "sites": [["Sc", "4a", 0, 0, 0], ["Zr", "4b", 0.5, 0.5, 0.5], ["Pd", "4c", 0.25, 0.25, 0.25], ["Pt", "4d", 0.75, 0.75, 0.75]], "relaxed_in": "r²SCAN", "starting_structure": "a calculated one from the Alexandria database"}, "ground_state": {"method": "r²SCAN", "program": "our DFT code", "energy_above_hull_meV_per_atom": 91, "magnetic_order": "none"}, "notes_on_the_results": {"notes": ["Within 1.5 eV of the Fermi level the density of states, per eV and atom and averaged over about 0.1 eV, is highest (1.68) at +1.10 eV. Within 1.5 eV of the Fermi level it is lowest (0.25) at −1.40 eV."]}, "run_times": {"this_property": ["Our DFT code, r²SCAN single point with density of states (4 atoms, 9×9×9 k-mesh, 17×17×17 k-mesh for the density of states): 20 s on 4 vCPUs (AMD EPYC)."]}}